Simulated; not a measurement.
{"material": "amorphous Hf₆₂Si₂₆Y₁₂ oxynitride with 40% N", "family": "amorphous high-κ oxides", "design": {"base": "Hf", "second": "Si", "second_percent": 26, "third": "Y", "third_percent": 12, "fourth": null, "fourth_percent": 0, "nitrogen": 40}, "nominal_atomic_percent": {"Hf": 23.69, "N": 24.71, "O": 37.07, "Si": 9.94, "Y": 4.59}, "method": "One cell of this glass, which learned potentials quenched from the melt and DFT then relaxed. One cell's values scatter about the glass's. Springs kept the hot anions from pairing. So fast a quench leaves more disorder than a real glass has, and the composition may really crystallise or unmix. VASP then calculated the cells in r²SCAN+rVV10 at one k-point, without spin. A cell counts as relaxed if no force is over 0.15 eV/Å. A learned potential proposes how the ions follow a strain or a field, and directions in which it slides are pinned. That can leave one cell's modulus a fifth too high. The moduli are Voigt's averages, an upper bound. Neighbours are counted within 1.32 times the cation's usual distance to its three nearest anions, and their means are over the cations. The mean bond length averages each kind of bond's median. The formation energy is from the elements' crystals and molecules, whose runs had their own cutoff and k-meshes, with no correction. The electrons' responses are plain r²SCAN's. The spectrum is of independent electrons on a finer mesh, with the empty bands raised by HSE06's shift. Tauc's line is fitted where α is 30,000 to 200,000 per cm, and no gap is given where it ends well below the cells' lowest transitions. The index is at 633 nm, from ε∞ in a finite field, with that spectrum's dispersion.", "check_against_measurements": {"summary": "Against measurements on dense films and bulk glasses of oxides and oxynitrides, this method's mean error, and its root-mean-square error in a change, were: density 1% low and 5% (45 cases); Young's modulus 18% low and 21% (29 cases); index 1% high and 3% (34 cases); dielectric constant κ 3% low and 37% (76 cases); Tauc gap 13% low and 23% (31 cases, and 1 with no value). Over amorphous materials of all sorts, they were 1% high and 2% for 50 bond lengths, and 1% high and 13% for 53 coordination numbers. No formation energy or thermal conductivity was compared.", "properties": {"density": {"bar": "met", "least_change_taken_as_resolved": "12%"}, "Young's modulus": {"bar": "missed, with an error in a change of 21% (23% among films), against a bar of 11% and 64% for predicting no change", "least_change_taken_as_resolved": "26%"}, "refractive index": {"bar": "missed, with an error in a change of 4.1% among films, against a bar of 3.5% and 19% for predicting no change", "least_change_taken_as_resolved": "7%"}, "dielectric constant κ": {"bar": "missed, with an error in a change of 37% (45% among films), against a bar of 15% and 90% for predicting no change", "least_change_taken_as_resolved": "57%"}, "Tauc gap": {"bar": "missed, with an error in a change of 23%, against a bar of 9% and 39% for predicting no change", "least_change_taken_as_resolved": "26%"}, "mean bond length": {"bar": "missed, with an error in a change of 2.7% among films, against a bar of 2% and 22% for predicting no change", "least_change_taken_as_resolved": "4%"}, "mean coordination number": {"bar": "missed, with an error in a change of 13% (15% among films), against a bar of 10% and 69% for predicting no change", "least_change_taken_as_resolved": "17%"}}}, "atoms_in_the_cell": {"Hf": 23, "N": 24, "O": 36, "Si": 10, "Y": 4}, "density_g_per_cm3": 7.776, "youngs_modulus_gpa": 126.662, "mean_coordination": 5.486, "mean_bond_length_angstrom": 2.081, "formation_energy_ev_per_atom": -2.7, "static_dielectric_constant": 18.522, "refractive_index": 2.229, "tauc_gap_ev": 3.783, "bulk_modulus_gpa": 125.206, "shear_modulus_gpa": 47.568, "electronic_dielectric_constant": 4.738, "hse06_gap_between_levels_at_gamma_ev": 3.548, "failures": [], "structure_from_the_learned_potential": {"cubic_cell_side_angstrom": 10.656, "positions_angstrom": {"Hf": [[8.244, 2.634, 4.799], [6.11, 5.506, 4.597], [6.808, 7.413, 7.156], [8.73, 8.514, 9.761], [6.521, 9.864, 4.985], [6.244, 2.859, 7.231], [7.39, 5.611, 10.019], [5.572, 10.286, 7.935], [1.261, 3.722, 10.244], [1.6, 8.145, 8.412], [3.567, 0.272, 10.228], [0.218, 0.8, 4.357], [10.393, 4.384, 2.527], [3.762, 5.225, 7.488], [1.706, 1.438, 1.761], [8.683, 10.522, 2.407], [6.466, 8.074, 2.313], [4.421, 7.377, 10.09], [3.97, 1.788, 4.645], [8.576, 0.098, 7.044], [3.745, 8.547, 5.062], [0.628, 0.531, 8.634], [3.058, 4.984, 1.898]], "N": [[5.319, 8.849, 6.621], [7.406, 3.155, 9.106], [6.507, 10.325, 2.817], [4.497, 1.497, 8.722], [8.526, 8.517, 2.99], [4.21, 2.769, 6.424], [10.258, 3.996, 8.781], [8.663, 6.565, 8.632], [6.097, 6.864, 9.108], [2.899, 10.45, 1.448], [9.398, 1.276, 8.885], [10.647, 0.486, 2.451], [2.832, 3.817, 8.816], [0.033, 0.176, 6.581], [8.08, 8.961, 6.05], [7.829, 7.203, 0.725], [2.351, 7.856, 0.352], [6.641, 0.846, 6.477], [7.449, 9.747, 8.633], [0.7, 6.473, 9.246], [3.014, 3.164, 1.205], [7.653, 1.864, 1.781], [1.166, 5.334, 1.015], [8.739, 2.769, 6.731]], "O": [[1.81, 1.838, 7.434], [4.728, 9.434, 9.62], [5.388, 1.192, 0.621], [9.748, 6.279, 2.957], [8.223, 4.004, 3.222], [6.452, 4.208, 0.908], [2.342, 4.519, 6.058], [2.923, 8.32, 3.193], [4.22, 5.586, 0.398], [1.499, 5.015, 3.603], [10.344, 5.575, 6.667], [5.258, 2.132, 3.188], [5.222, 6.121, 6.312], [3.978, 5.024, 3.893], [2.086, 1.641, 3.907], [2.387, 9.329, 6.432], [10.502, 9.277, 9.095], [10.307, 2.946, 4.385], [1.635, 1.539, 10.205], [0.425, 9.327, 4.517], [8.535, 10.005, 0.498], [4.696, 8.31, 1.311], [2.29, 9.982, 8.971], [8.943, 4.433, 0.91], [5.35, 4.371, 8.34], [5.611, 8.12, 4.206], [6.38, 6.165, 2.804], [2.714, 6.844, 5.403], [0.306, 2.903, 1.312], [6.525, 3.635, 5.305], [10.336, 7.715, 0.826], [0.296, 8.047, 6.806], [7.664, 6.301, 5.583], [4.366, 10.561, 4.812], [3.306, 6.996, 8.371], [8.693, 0.664, 4.509]], "Si": [[9.116, 7.356, 1.89], [0.989, 6.847, 0.254], [8.956, 2.884, 8.467], [3.299, 2.421, 7.842], [7.749, 3.599, 1.663], [0.801, 9.405, 6.076], [2.597, 5.406, 4.73], [6.067, 1.166, 2.149], [10.115, 5.721, 8.293], [3.077, 8.781, 1.659]], "Y": [[7.539, 1.031, 10.177], [9.47, 7.448, 5.033], [0.407, 3.537, 6.495], [4.789, 3.414, 10.329]]}}, "structure_relaxed_by_dft": {"cubic_cell_side_angstrom": 10.648, "positions_angstrom": {"Hf": [[8.217, 2.631, 4.778], [6.107, 5.515, 4.58], [6.814, 7.379, 7.15], [8.721, 8.508, 9.757], [6.543, 9.855, 4.975], [6.233, 2.864, 7.219], [7.371, 5.597, 10.014], [5.571, 10.286, 7.925], [1.239, 3.74, 10.223], [1.591, 8.152, 8.388], [3.581, 0.272, 10.242], [0.212, 0.813, 4.362], [10.389, 4.375, 2.523], [3.75, 5.246, 7.47], [1.702, 1.441, 1.756], [8.692, 10.51, 2.405], [6.45, 8.07, 2.309], [4.419, 7.384, 10.079], [3.961, 1.785, 4.627], [8.596, 0.11, 7.035], [3.775, 8.527, 5.092], [0.648, 0.542, 8.654], [3.063, 5.005, 1.904]], "N": [[5.338, 8.835, 6.616], [7.399, 3.149, 9.11], [6.492, 10.307, 2.811], [4.486, 1.5, 8.715], [8.52, 8.507, 2.986], [4.207, 2.753, 6.413], [10.237, 4.0, 8.77], [8.639, 6.554, 8.612], [6.092, 6.863, 9.102], [2.911, 10.444, 1.47], [9.407, 1.28, 8.886], [10.643, 0.494, 2.453], [2.826, 3.828, 8.801], [0.06, 0.183, 6.568], [8.094, 8.951, 6.05], [7.824, 7.193, 0.721], [2.344, 7.844, 0.376], [6.639, 0.835, 6.46], [7.444, 9.769, 8.634], [0.703, 6.459, 9.238], [3.017, 3.175, 1.24], [7.656, 1.862, 1.788], [1.154, 5.32, 1.025], [8.728, 2.723, 6.719]], "O": [[1.799, 1.848, 7.446], [4.726, 9.433, 9.611], [5.377, 1.194, 0.626], [9.74, 6.262, 2.941], [8.184, 4.017, 3.221], [6.441, 4.198, 0.896], [2.345, 4.487, 6.049], [2.951, 8.284, 3.217], [4.202, 5.577, 0.373], [1.483, 5.028, 3.609], [10.347, 5.57, 6.657], [5.286, 2.138, 3.204], [5.217, 6.13, 6.302], [3.971, 5.032, 3.901], [2.072, 1.654, 3.919], [2.399, 9.309, 6.451], [10.471, 9.276, 9.051], [10.268, 2.961, 4.371], [1.663, 1.547, 10.206], [0.449, 9.331, 4.493], [8.543, 9.994, 0.499], [4.691, 8.304, 1.308], [2.277, 9.957, 8.994], [8.933, 4.436, 0.906], [5.352, 4.38, 8.315], [5.64, 8.092, 4.216], [6.326, 6.15, 2.768], [2.711, 6.828, 5.45], [0.288, 2.896, 1.287], [6.516, 3.648, 5.312], [10.318, 7.702, 0.807], [0.3, 8.042, 6.781], [7.67, 6.289, 5.564], [4.35, 10.545, 4.809], [3.295, 6.996, 8.375], [8.688, 0.654, 4.516]], "Si": [[9.105, 7.344, 1.885], [0.986, 6.83, 0.255], [8.943, 2.882, 8.45], [3.295, 2.426, 7.832], [7.737, 3.6, 1.663], [0.817, 9.404, 6.055], [2.583, 5.402, 4.736], [6.068, 1.162, 2.15], [10.103, 5.723, 8.287], [3.07, 8.768, 1.68]], "Y": [[7.554, 1.036, 10.175], [9.472, 7.439, 5.033], [0.401, 3.533, 6.484], [4.775, 3.413, 10.314]]}}, "run_times": ["melt and quench on the learned potential PET-MAD-S 1.6 (with VASP's single points, to correct its pressure), 6 runs (97 to 102 atoms): 3,270 to 5,503 s each on 4 vCPUs (AMD EPYC, Intel Xeon).", "r²SCAN+rVV10 relaxation in VASP, 6 runs (97 to 102 atoms): 254 to 967 s each on 16 vCPUs (AMD EPYC, Intel Xeon).", "r²SCAN response to a field in VASP, 4 runs (97 to 102 atoms): 929 to 1,599 s each on 16 vCPUs (AMD EPYC, Intel Xeon).", "r²SCAN+rVV10 force constants in VASP, 4 runs (97 to 102 atoms): 465 to 787 s each on 16 vCPUs (AMD EPYC, Intel Xeon).", "r²SCAN+rVV10 elastic constants in VASP, 6 runs (97 to 102 atoms): 1,054 to 1,456 s each on 16 vCPUs (AMD EPYC, Intel Xeon).", "HSE06 levels in VASP, 4 runs (97 to 102 atoms): 215 to 298 s each on 16 vCPUs (AMD EPYC, Intel Xeon).", "r²SCAN optical spectrum in VASP, 4 runs (97 to 102 atoms): 656 to 889 s each on 16 vCPUs (Intel Xeon)."]}